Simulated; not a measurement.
{"formula": "Rb2Al2Si3O10", "space_group": "Fdd2", "property": "spin–orbit splittings at the band edges", "method": {"name": "r²SCAN with spin–orbit coupling", "program": "dft", "known_error": "In our tests on 11 semiconductors with no atom heavier than tellurium, r²SCAN's split-off energies were typically 5% under the measured ones (in Carrier and Wei, arXiv:cond-mat/0403409), while its gaps are usually too narrow, and its spin splittings have had only one test against measurement (Sakano et al., arXiv:1205.3005)."}, "notes": ["The bands, and so the gap, were made self-consistent with spin–orbit coupling, with no atom moved.", "The remaining notes are on the crystal's structure and ground state.", "The gap in r²SCAN is typically 20 to 30% too narrow, by our tests."], "structure": {"cell": {"a": 17.266, "b": 18.605, "c": 6.522}, "sites": [["Rb", "16b", 0.0464, 0.187, 0], ["Al", "16b", 0.04, 0.0933, 0.4887], ["Si", "8a", 0, 0, 0.8714], ["Si", "16b", 0.1022, 0.4668, 0.7471], ["O", "16b", 0.0452, 0.0595, 0.7384], ["O", "16b", 0.0548, 0.4175, 0.9058], ["O", "16b", 0.0599, 0.1861, 0.4813], ["O", "16b", 0.0633, 0.459, 0.5171], ["O", "16b", 0.1033, 0.0501, 0.317]], "relaxed_in": "r²SCAN", "starting_structure": "a calculated one from the Materials Project"}, "values": {"r²SCAN_gap_without_the_coupling_eV": 5.46, "r²SCAN_gap_with_the_coupling_eV": 5.46, "valence_top_at": "Γ", "conduction_bottom_at": "Γ", "valence_spin_splitting_meV": 0, "valence_spin_splitting_coefficient_α_eV_Å": "under 0.05", "conduction_spin_splitting_meV": 0, "conduction_spin_splitting_coefficient_α_eV_Å": "under 0.05"}, "ground_state": {"method": "r²SCAN", "program": "dft", "energy_above_hull_meV_per_atom": 14, "magnetic_order": "none"}, "notes_on_the_results": {"notes": ["Without the coupling, neither edge is a threefold level that lies clear of the other bands, so no split-off energy is given.", "Spins at the valence edge: the band's two branches lie within 1 meV of each other. Near Γ they have no splitting that is linear in k, or one with a coefficient under 0.05 eV Å.", "Spins at the conduction edge: the band's two branches lie within 1 meV of each other. Near Γ they have no splitting that is linear in k, or one with a coefficient under 0.05 eV Å."]}, "run_times": {"this_property": ["r²SCAN+SOC single point with band energies (34 atoms, 24 k-points, with a search for the band edges over many further k-points): 1.8 min on 16 vCPUs (AMD EPYC)."]}}